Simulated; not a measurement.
{"formula": "H2S", "space_group": "Pbcm", "property": "electric field gradients and quadrupole couplings", "method": {"name": "r²SCAN+rVV10", "program": "dft", "known_error": "In our tests on 74 crystals, 83 quadrupole couplings of various elements lay typically 10% from the measured ones, and within 25% four times in five, though small ones can be far off."}, "notes": ["The gradients are for atoms at rest. Vzz is the tensor's principal value of largest size. A coupling is the size of eQVzz/h, for the isotope's tabulated quadrupole moment Q (Stone, IAEA, INDC(NDS)-0833, 2021). A site's number counts its element's sites in the structure's order.", "Our tests had no ²H.", "The remaining notes are on the crystal's structure and ground state.", "In a crystal of molecules, the gap in r²SCAN+rVV10 was typically 35 to 45% narrower than by G₀W₀ in our tests."], "structure": {"cell": {"a": 4.008, "b": 12.934, "c": 6.495}, "sites": [["H", "4d", 0.1852, 0.2209, 0.25], ["H", "4d", 0.2025, 0.0677, 0.25], ["H", "8e", 0.3177, 0.6237, 0.598], ["S", "4d", 0.0363, 0.6416, 0.25], ["S", "4d", 0.4591, 0.3953, 0.25]], "relaxed_in": "r²SCAN+rVV10", "starting_structure": "a calculated one from the Materials Project"}, "values": {"sites": {"H1": {"Vzz_1e21_V_per_m2": 1.91, "asymmetry": 0.15, "isotope": "2H", "quadrupole_coupling_size_MHz": 0.132, "highest_NQR_line_MHz": 0.104}, "H2": {"Vzz_1e21_V_per_m2": 1.98, "asymmetry": 0.14, "isotope": "2H", "quadrupole_coupling_size_MHz": 0.137, "highest_NQR_line_MHz": 0.108}, "H3": {"Vzz_1e21_V_per_m2": 1.94, "asymmetry": 0.14, "isotope": "2H", "quadrupole_coupling_size_MHz": 0.134, "highest_NQR_line_MHz": 0.105}, "S1": {"Vzz_1e21_V_per_m2": -19.5, "asymmetry": 0.69, "Vzz_axis": "along c", "isotope": "33S", "quadrupole_coupling_size_MHz": 32.8, "highest_NQR_line_MHz": 17.7}, "S2": {"Vzz_1e21_V_per_m2": -19.2, "asymmetry": 0.7, "Vzz_axis": "at 90° to the line to its nearest atom, an H", "isotope": "33S", "quadrupole_coupling_size_MHz": 32.2, "highest_NQR_line_MHz": 17.4}}}, "ground_state": {"method": "r²SCAN+rVV10", "program": "dft", "energy_above_hull_meV_per_atom": 0, "magnetic_order": "none"}, "notes_on_the_results": {"notes": ["By Löwdin's projections, S1's p orbital along the axis of Vzz holds 1.91 electrons, and the two across it 1.29 each on average; S2's p orbital along the axis of Vzz holds 1.90 electrons, and the two across it 1.30 each on average. These counts move charge from anions to cations, so they compare only between sites with like neighbours, and to about 0.03 electron. In our tests such counts followed large changes of a gradient, but not always those of about 10%."]}, "run_times": {"this_property": ["r²SCAN+rVV10 single point with electric field gradients (24 atoms, 112 k-points): 6 s on 16 vCPUs (Intel Xeon).", "r²SCAN+rVV10 single point (24 atoms, 112 k-points): 23 s on 16 vCPUs (Intel Xeon).", "Together these used 7.7 vCPU-minutes."]}}